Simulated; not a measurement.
{"formula": "InNbS2", "space_group": "P-6m2", "property": "surface energy and work function", "of": {"face": "(0 0 0 1)", "termination": "half a plane of In, with S at 2.80 Å beneath it as cut"}, "method": {"name": "r²SCAN on a slab", "program": "dft", "known_error": "In our r²SCAN tests, work functions were 0.2 eV too low on average and up to 0.7 (37 faces of 16 crystals), and five elements' mean surface energies within 21% of measurement; compounds' are untested."}, "notes": ["The surface stress is rough: in our test on one face of a metal, it went from 0.8 to 1.9 N/m with the mesh and the thickness.", "The cut leaves half of one plane on each side, and a face that ends in a whole plane can have very different values.", "The cut breaks 20.9 In–In (3.32 Å) and 10.5 In–S (2.80 Å) bonds per nm², for the two new faces together.", "The slab is bare and stoichiometric. A learned potential (PET-OMat) chose its cut and starting positions, from which r²SCAN relaxed it. A reconstruction may have been missed, and no other thickness was tried."], "caution": "Some of these results are doubtful; see the notes after them.", "values": {"surface_energy_J_per_m2": 0.24, "work_function_eV": 3.79, "tensile_surface_stress_averaged_over_directions_N_per_m": -1.2, "outer_atoms_move_out_from_slab_middle_A": {"In": -0.75}}, "structure": {"cell": {"a": 3.324, "c": 8.715}, "sites": [["In", "1a", 0, 0, 0], ["Nb", "1d", "1/3", "2/3", 0.5], ["S", "2g", 0, 0, 0.3212]], "relaxed_in": "r²SCAN", "starting_structure": "a calculated one from the Materials Project", "slab": {"atoms": 16, "thickness_A": 17.4, "surface_cell": {"a": 3.32, "b": 5.76, "gamma": 90.0}}}, "ground_state": {"method": "r²SCAN", "program": "dft", "energy_above_hull_meV_per_atom": 0, "magnetic_order": "none"}, "notes_on_the_results": {"notes": ["Relaxing moves In atoms by up to 1.8 Å, so the values are of a face that has rearranged, and may no longer end as it was cut.", "The atoms of so soft a crystal can stay where the learned potential left them, with forces under the limit, so the outer atoms' moves are unsure."]}, "run_times": {"this_property": ["The learned potential PET-OMat, first guess at the structure, which DFT may not use (4 atoms): 7 s on 4 vCPUs (Intel Xeon).", "The learned potential PET-OMat, screening and relaxations of candidate slabs (at most 112 atoms, 12 faces): 1.9 min on 16 vCPUs (Intel Xeon).", "r²SCAN relaxation in a fixed cell (16 atoms, 77 k-points, cell with vacuum, 5 steps): 22 s on 16 vCPUs (AMD EPYC).", "r²SCAN single point, 2 runs: 19 s (8 atoms, 1,360 k-points) and 27 s (16 atoms, 170 k-points, cell with vacuum) on 16 vCPUs (AMD EPYC).", "Together these used 50 vCPU-minutes."]}}